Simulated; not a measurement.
{"formula": "FeAsSe", "space_group": "P2_1", "property": "relaxed structure and formation energy", "method": {"name": "r²SCAN", "program": "dft", "known_error": "On compounds other than oxides and halides in our tests, it missed measured formation enthalpies by 0.06 eV per atom and volumes by 1.6% on average. Its competing phases and elements may have used any of our builds. Put on one zero, their energies agreed within 0.13 meV per atom in nine of ten, but about one magnetic run in fifty ended in another state."}, "notes": ["A learned potential took the relaxation's first steps, and DFT finished it. No distortion of lower symmetry was looked for, except any that an order of spins or orbitals brings, so the crystal may be unstable against one.", "The hull is built from a list of measured and predicted phases of these elements, in the same method. Most of those were relaxed by a learned potential and then loosely by DFT, which in a few left the potential's cell as it was.", "In our tests the cohesive energies of 22 transition metals missed by 0.4 eV per atom on average, and a compound carries its elements' errors in proportion.", "A label such as Fe1 counts that element's sites, in the structure's order."], "values": {"formation_energy_eV_per_atom": -0.222, "energy_above_hull_meV_per_atom": 62, "cohesive_energy_eV_per_atom": 3.58, "band_gap_eV": 0.79, "gap_is_direct": false, "least_direct_gap_eV": 0.89, "density_g_per_cm3": 7.37, "volume_Å3_per_atom": 15.75, "magnetic_order": "none", "dimensions_of_bonding": 3, "is_polar": true, "nearest_neighbours_Å": {"Fe–As": 2.29, "Fe–Se": 2.29}, "neighbours": {"Fe1": "3 As (1 at 2.30, 1 at 2.38 and 1 at 2.44 Å), 3 Se (1 at 2.30, 1 at 2.34 and 1 at 2.42 Å) and 1 Fe at 2.84 Å [FeAs₃Se₃ octahedron, angles 81 to 104°]", "Fe2": "3 Se (1 at 2.29, 1 at 2.41 and 1 at 2.43 Å), 3 As (1 at 2.29, 1 at 2.31 and 1 at 2.43 Å) and 1 Fe at 2.84 Å [FeSe₃As₃ octahedron, angles 82 to 104°]", "As1": "3 Fe (1 at 2.29, 1 at 2.30 and 1 at 2.31 Å) and 1 Se at 2.52 Å", "As2": "3 Fe (1 at 2.38, 1 at 2.43 and 1 at 2.44 Å) and 1 Se at 2.50 Å", "Se1": "3 Fe (1 at 2.29, 1 at 2.30 and 1 at 2.34 Å) and 1 As at 2.50 Å", "Se2": "3 Fe (1 at 2.41, 1 at 2.42 and 1 at 2.43 Å) and 1 As at 2.52 Å"}, "lowest_mixture_of_other_formulas": [{"formula": "Fe4Se5", "space_group": "P4/n", "share_of_atoms": 0.6, "formation_energy_eV_per_atom": -0.429, "structure_is_from": "our own calculations"}, {"formula": "FeAs2", "space_group": "Pnnm", "share_of_atoms": 0.2, "formation_energy_eV_per_atom": -0.134, "structure_is_from": "the Materials Project"}, {"formula": "As", "share_of_atoms": 0.2}], "energy_above_that_mixture_meV_per_atom": 62}, "measured": ["Measured on FeAsSe (arsenopyrite type, P21/c): band gap 0.6 eV (ceramic, thermal gap, from resistivity at 600-900 K, resistivity vs temperature).", "Measured on FeAsSe (P21/c): band gap 0.6 eV (Arrhenius slope of resistivity).", "Measured on FeAsSe (arsenopyrite type, P21/c): band gap 0.6 eV (ceramic, thermal gap, from data at 600-900 K, resistivity versus temperature).", "Measured on FeAsSe (arsenopyrite type, P21/c): density 7.24 g/cm³ (298 K, X-ray density)."], "structure": {"cell": {"a": 5.914, "b": 5.842, "c": 5.967, "beta": 113.57}, "sites": [["Fe", "2a", 0.2234, 0, 0.4619], ["Fe", "2a", 0.2267, 0.4971, 0.9604], ["As", "2a", 0.1516, 0.1418, 0.0797], ["As", "2a", 0.3518, 0.6364, 0.3767], ["Se", "2a", 0.157, 0.3691, 0.5752], ["Se", "2a", 0.3497, 0.874, 0.8803]], "relaxed_in": "r²SCAN", "before_relaxation": {"source": "a calculated one from the Open Quantum Materials Database", "space_group": "P2_1", "cell": {"a": 5.944, "b": 5.854, "c": 6.005, "beta": 113.87}, "sites": [["Fe", "2a", 0.2232, 0, 0.4613], ["Fe", "2a", 0.2279, 0.4992, 0.9591], ["As", "2a", 0.1506, 0.1449, 0.08], ["As", "2a", 0.3535, 0.6393, 0.3741], ["Se", "2a", 0.1572, 0.3678, 0.5745], ["Se", "2a", 0.3503, 0.8723, 0.8786]]}}, "notes_on_the_results": {"notes": ["Through its 3 Se, each Fe shares corners with 6 Fe (Fe–Se–Fe 76 to 127°). That count leaves out As.", "The formation energy is relative to ferromagnetic bcc Fe, black As (not its usual form) and trigonal Se.", "Another structure of this formula, one from the Materials Project in space group P2_1/c, lies 20 meV per atom above the crystal.", "No moments survive from a start with parallel spins.", "The band gap is indirect, from the zone-boundary point k = (0.5, 0, 0) to Γ. The least direct gap lies at the zone-boundary point k = (0.5, 0, 0). Here k is in the reciprocal axes of the conventional cell.", "At its size, the gap in r²SCAN is typically 20 to 40% too narrow, by our tests, and can be under half the real one."]}, "run_times": {"relaxation_and_ground_state": ["The learned potential PET-OMat, first guess at the structure, which DFT may not use (12 atoms): 10 s on 4 vCPUs (Intel Xeon).", "r²SCAN single point, 3 runs (12 atoms): from 35 s (48 k-points, spin-polarised) to 53 s (192 k-points) on 4 vCPUs, summing to 2.2 min.", "r²SCAN relaxation (12 atoms, 5×5×5 k-mesh, 7 steps): 24 s on 16 vCPUs (AMD EPYC).", "r²SCAN single point with band energies (12 atoms, 128 k-points, bands at 200 k-points): 17 s on 16 vCPUs (AMD EPYC).", "r²SCAN single point with band energies (12 atoms, 128 k-points, bands at 51 k-points): 40 s on 4 vCPUs (AMD EPYC).", "Together these used 23 vCPU-minutes."]}}